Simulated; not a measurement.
{"formula": "C4H4CdN10", "space_group": "Pbcn", "property": "lattice thermal conductivity", "of": {"temperature_K": 600}, "method": {"name": "the phonons' Boltzmann equation with three-phonon, four-phonon and isotope scattering, and wave-like tunnelling between branches, on forces from r²SCAN+rVV10", "program": "The DFT code, phono3py 4.13 and FourPhonon 1.3, with our own scripts for the force constants", "known_error": "In our tests near 300 K, some in PBEsol, crystals that were too anharmonic for this method or had imaginary modes came out at 0.3 to 4 times the measured value."}, "notes": ["Wavevectors q are in the reciprocal axes of the conventional cell.", "The remaining notes are on the crystal's structure and ground state.", "The gap in r²SCAN+rVV10 is typically 20 to 30% too narrow, by our tests."], "caution": "Some of these results are doubtful; see the notes after them.", "structure": {"cell": {"a": 7.619, "b": 11.062, "c": 9.328}, "sites": [["Cd", "4c", 0, 0.138, 0.25], ["C", "8d", 0.1346, 0.0946, 0.5992], ["C", "8d", 0.2125, 0.3927, 0.2852], ["N", "8d", 0.0269, 0.0549, 0.4927], ["N", "8d", 0.1219, 0.4149, 0.407], ["N", "8d", 0.1931, 0.027, 0.7111], ["N", "8d", 0.1903, 0.2092, 0.6018], ["N", "8d", 0.2116, 0.2819, 0.2214], ["H", "8d", 0.126, 0.3459, 0.4808], ["H", "8d", 0.1427, 0.4973, 0.4501]], "relaxed_in": "r²SCAN+rVV10", "starting_structure": "a measured one from the Crystallography Open Database"}, "values": {"conductivity_W_per_m_K": null}, "ground_state": {"method": "r²SCAN+rVV10", "program": "dft", "energy_above_hull_meV_per_atom": 155, "magnetic_order": "none"}, "notes_on_the_results": {"notes": ["The conductivity isn't settled, since the calculation gives its phonons a mean width of 11.9% of their frequencies, which is too wide for the method, whose limit is 8%. That width may be the method's error, since the crystal has stiff bonds, with phonons up to 3599 cm⁻¹, and where such bonds swing, as in a molecular ion, this method can overstate four-phonon scattering. Without four-phonon scattering, whose calculated rates are unsure once they are so high, the mean width would be 2.6%. The fitted force constants give no imaginary phonon.", "The solution itself came to 1.64 W/(m K), as a mean over directions. That and the figures below may be far off, and count as no values. In our tests, crystals that were too anharmonic mostly came out at 0.4 to 0.9 times their measured conductivities, but CuI at 4 times. The force constants were fitted to the forces in 36 randomly displaced supercells, with Born charges found by perturbation theory with r²SCAN.", "By direction, the solution came to 1.18 W/(m K) along a, 1.89 along b and 1.85 along c.", "The heat capacity is 2.75 MJ/(m³ K). In displacements as large as classical thermal motion's, the cubic forces are 16% of the harmonic ones. The strongest bonds set that figure, which says little of a loosely held atom. Over all the modes, most of which carry little heat, the phonons' widths are on average 11.9% of their frequencies, and would be 2.6% without four-phonon scattering. Four-phonon collisions make 24% of the scattering of those that carry the heat.", "Half of the heat is carried by phonons below 44 cm⁻¹, and nine tenths below 124, in a spectrum that reaches 3599 and whose widest gap runs from 1662 to 3229. Half is carried by free paths of over 8.6 nm, in modes that hold 0.62% of the heat capacity. Half is carried by phonons that are faster than 2.5 km/s, and half by those that live longer than 3.3 ps. These medians follow whichever modes still carry the heat, so more scattering can raise them.", "By frequency, 58% of the heat is carried below 50 cm⁻¹, and from there, in steps of 25 cm⁻¹, the shares are 24, 5, 3, 2, 1, 1 and 1%, with 4% above 225. By branch, counted from the lowest at each wavevector, the first 6 carry 29, 24, 12, 10, 6 and 1%, and the other 222 together 18%.", "These are the 8 modes with the largest shares of the heat on this mesh of 45 wavevectors, each with its number of equivalent wavevectors, its frequency, speed and lifetime, and their joint share: branch 1 at q = (1/5, 1/3, 0), ×4, 27 cm⁻¹, 2.9 km/s, 6.6 ps, 6.2%; branch 3 at q = (1/5, 0, 0), ×2, 33 cm⁻¹, 3.6 km/s, 7.8 ps, 5.6%; branch 4 at q = (0, 1/3, 0), ×2, 57 cm⁻¹, 4.9 km/s, 2.7 ps, 4.8%; branch 2 at q = (1/5, 1/3, 1/3), ×8, 45 cm⁻¹, 2.5 km/s, 3.0 ps, 4.1%; branch 2 at q = (0, 0, 1/3), ×2, 39 cm⁻¹, 3.0 km/s, 4.9 ps, 4.0%; branch 1 at q = (1/5, 0, 0), ×2, 25 cm⁻¹, 2.6 km/s, 11 ps, 4.0%; branch 2 at q = (1/5, 0, 0), ×2, 27 cm⁻¹, 3.1 km/s, 7.5 ps, 3.8%; branch 1 at q = (1/5, 1/3, 1/3), ×8, 44 cm⁻¹, 2.2 km/s, 3.5 ps, 3.7%. The modes nearest Γ also stand for the longer waves that the mesh misses, so their shares, and those of the lowest frequencies, depend on the mesh. The four-phonon rates are sampled at random, so the lifetime and share of a mode that is scattered mostly that way can be far off.", "It would be 17% higher without four-phonon scattering, 4% higher with one isotope of each element, and the same by relaxation times. Tunnelling between modes gives 62% of it, or 1.0 W/(m K), which is left out of the shares of the heat above. Our own correction for the longest sound waves, which phono3py's mesh samples poorly, gives 9% of the conductivity. In grains of 100 nm, whose walls scatter every phonon, it is 1.57 W/(m K), or 96% as much. That includes 1.0 W/(m K) of tunnelling, which was calculated again with the walls' scattering added to the modes' widths. Of the heat in those grains, tunnelling aside, half is carried below 44 cm⁻¹ and nine tenths below 138, and the lowest three branches carry 63%. With tunnelling, the conductivity within such a grain is 1.10 W/(m K) along a, 1.82 along b and 1.79 along c. Tunnelling isn't calculated again for the mean values without four-phonon scattering and with one isotope of each element, but is held at 1.0 W/(m K).", "By the fitted force constants, the lowest optical mode at Γ is 61 cm⁻¹, moving the atoms mostly along c, with 83% of its kinetic energy on Cd and 14% on N; and the lowest mode of the waves that double the cell, at q = (1/2, 1/2, 0), is 38 cm⁻¹, with 53% of its kinetic energy on Cd, 34% on N and 11% on C. Under 40 cm⁻¹ the fit can be off by tens of cm⁻¹, and can hide a weak instability. A mode can be low because its atoms are heavy, so these shares needn't show which atom is held most loosely.", "At 600 K its phonons are strongly damped. Heat then also shifts their frequencies, which is left out, and can change the value by a third or more. The widths and the four-phonon share may be too high, and the conductivity too low, since the crystal has stiff bonds, with phonons up to 3599 cm⁻¹, and where such bonds swing, as in a molecular ion, this method can overstate four-phonon scattering. Hydrogen's zero-point motion is large, and its effect on the force constants is left out. In our test, r²SCAN gave LiH 1.5 times its measured conductivity, and NaH 3 times a pressed pellet's.", "A separate calculation of its harmonic spectrum, by frozen waves, found no imaginary mode at its own wavevectors."]}, "run_times": {"this_property": ["Drawing of randomly displaced supercells: 10 s on 4 vCPUs (AMD EPYC).", "r²SCAN+rVV10 single point, 40 runs: from 32 s (380 atoms, 2 k-points) to 4.9 min (380 atoms, 2×2×2 k-mesh) on 16 vCPUs (Intel Xeon), summing to 47 min.", "r²SCAN DFPT permittivity and Born charges with their ground state (76 atoms, 36 k-points, further k-points of its own for the field's response): 64 s on 16 vCPUs (Intel Xeon).", "phono3py and FourPhonon, phonon Boltzmann transport with three-phonon scattering and randomly sampled four-phonon processes, after a fit of force constants to given forces (76 atoms, 45 three-phonon q-points): 15 min on 16 vCPUs (AMD EPYC).", "Together these used 17 vCPU-hours."]}}